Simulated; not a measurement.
{"formula": "Ca3Mg7Au4", "space_group": "C2/m", "property": "optical response and colour of a metal", "method": {"name": "r²SCAN", "program": "dft", "known_error": "In our tests on 21 metals, its reflectance near 633 nm missed the measured one by 4 percentage points in the median, but by 19 to 28 in copper, TiN and AuAl₂, and in an earlier test by 38 in VN."}, "notes": ["The spectrum is that of independent particles, without local fields or spin–orbit coupling. The free electrons' damping isn't calculated, but taken as 0.1 eV. The transitions between bands are smeared by 0.1 eV, and their lifetimes, which would smooth peaks and dips, are left out.", "A reflectance is a flat surface's at normal incidence, and the colour is that of its mirror reflection in daylight. They and ε are means over polarisations. The film is free-standing and has that mean ε, and the sunlight is AM1.5G. The sphere is far smaller than the wavelength, and a value for a range is a mean over photon energy.", "r²SCAN puts the filled d bands of Au too high, so any transitions from them begin too low, in a true metal by some tenths of an eV.", "The lowest plasmon is taken as the first energy at which ε₁ rises through zero with an ε₂ under 2, or under 5 if that zero is sharp. The strongest peak of energy loss can lie far higher. Over 8 eV ε₁ often grazes zero, so the plasmon can be many eV wide, and another zero could have counted. Its energy hasn't been tested against measurement."], "structure": {"cell": {"a": 16.696, "b": 4.399, "c": 10.497, "beta": 123.99}, "sites": [["Ca", "2a", 0, 0, 0], ["Ca", "4i", 0.3079, 0, 0.2943], ["Mg", "2c", 0, 0, 0.5], ["Mg", "4i", 0.1677, 0, 0.4286], ["Mg", "4i", 0.3176, 0, 0.9806], ["Mg", "4i", 0.4893, 0, 0.7088], ["Au", "4i", 0.1124, 0, 0.8234], ["Au", "4i", 0.335, 0, 0.7334]], "relaxed_in": "r²SCAN", "starting_structure": "a calculated one from the Alexandria database"}, "values": {"unscreened_plasma_energy_of_free_electrons_eV": 4.31, "least_unscreened_plasma_energy_over_polarisations_eV": 3.48, "polarisation_of_plasmon_and_onset": "in the direction in which the crystal conducts best", "lowest_plasmon_eV": 9.67, "interband_onset_eV": null, "reflectance_percent": {"450 nm": 71, "550 nm": 77, "633 nm": 78, "650 nm": 78}, "permittivity_at_633_nm": {"ε1": -17, "ε2": 11}, "interband_ε2": {"0.5 eV": 119, "0.75 eV": 76, "1 eV": 46, "1.25 eV": 28, "1.5 eV": 18, "2 eV": 10, "3 eV": 4.2, "5 eV": 3.8}, "plasmonic_quality_−ε1/ε2_at_633_nm": 1.5, "colour_CIELAB": {"L*": 90, "a*": -1, "b*": 4, "C*": 5}, "sunlight_absorbed_by_an_opaque_piece_percent": 22, "daylight_through_a_10_nm_film_percent": 36, "width_of_hyperbolic_range_eV": 0.0, "absorption_of_a_small_sphere_in_water_um2_per_um3": {"400 to 700 nm": 24, "700 to 1350 nm": 2.9}, "mean_interband_ε2_from_800_to_2500_nm": 51}, "ground_state": {"method": "r²SCAN", "program": "dft", "energy_above_hull_meV_per_atom": 23, "magnetic_order": "none"}, "notes_on_the_results": {"notes": ["The free electrons' plasma energy is 4.31 eV (5.3 along b, 4.0 at 55° from a and 3.5 at 21° from c). The plasmon is given for light polarised in the direction in which the crystal conducts best. That polarisation's ε₁ first rises through zero at 4.62 eV, but with an ε₂ of 2.8 that is too damped to count as a plasmon. With such a loss a zero counts only if its width is under a fifth of its energy, and this one's width is 2.58 eV. The lowest zero that is sharp, or has little loss, is the plasmon at 9.67 eV.", "Up to 8 eV, the mean ε₂ of the transitions between bands has a local peak of 4.1 at 5.3 eV. For light polarised in the direction in which the crystal conducts best, the ε₂ of the transitions between bands is already over 1 at 0.3 eV, the lowest energy that is looked at, so no onset is given. A clear window, in which it stays under 1 just above the plasmon, is looked for only where the plasmon lies under 5 eV.", "At 633 nm, depending on the polarisation, the reflectance runs from 77 to 80%, a contrast of 4 points by the unrounded values.", "Between 0.5 and 5 eV, a small sphere of it in water absorbs with its most prominent peak at 3.88 eV, where its cross-section for each volume is 146 μm² per μm³ and ε is −2.9 + 2.3i for the polarisation that absorbs most. The sphere's plasmon needs ε₁ near −3.5 and a small ε₂.", "From 4.63 eV to 5.27 eV, ε₁ is negative for one polarisation and positive for another. But to count as hyperbolic it has to be larger in size than ε₂ in both, and no such range is 0.05 eV wide. Within that stretch it comes nearest at 5.02 eV, where ε is −0.64 + 3.7i nearly perpendicular to the ab plane and 0.61 + 3.5i at 4° from a."]}, "run_times": {"this_property": ["r²SCAN single point with independent-particle optics (14 atoms, 200 k-points, 100-point k-mesh for the optics, 196 bands, k·p interpolation between the k-points): 71 s on 16 vCPUs (AMD EPYC)."]}}